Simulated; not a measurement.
{"formula": "Li2DyErS4", "space_group": "P2/m", "property": "electric field gradients and quadrupole couplings", "method": {"name": "r²SCAN", "program": "our DFT code", "known_error": "In our tests on 74 crystals, 83 quadrupole couplings of various elements lay typically 10% from the measured ones, and within 25% four times in five, though small ones can be far off."}, "notes": ["The gradients are for atoms at rest. Vzz is the tensor's principal value of largest size. A coupling is the size of eQVzz/h, for the isotope's tabulated quadrupole moment Q (Stone, IAEA, INDC(NDS)-0833, 2021). A site's number counts its element's sites in the structure's order.", "Any hyperfine field from the 4f moments of Dy and Er is left out.", "The remaining notes are on the crystal's structure and ground state.", "Dy and Er are calculated as trivalent, with their 4f electrons held in the core, so those moments and levels are left out. Their PAW files are pslibrary's, regenerated with an added f projector that was set by agreement with VASP.", "The gap in r²SCAN is usually too narrow, but the 4f levels that are left out, above all Pr's and Tb's, can really lie inside a wide gap, and make the real one narrower still."], "values": {"sites": {"Li1": {"Vzz_1e21_V_per_m2": 0.022, "asymmetry": 0.06, "Vzz_axis": "at 52° to its shortest bond (to S)", "isotope": "7Li", "quadrupole_coupling_size_MHz": 0.021, "highest_NQR_line_MHz": 0.011}, "Li2": {"Vzz_1e21_V_per_m2": 0.02, "asymmetry": 0.05, "Vzz_axis": "at 54° to its shortest bond (to S)", "isotope": "7Li", "quadrupole_coupling_size_MHz": 0.02, "highest_NQR_line_MHz": 0.01}, "Dy": {"Vzz_1e21_V_per_m2": null}, "Er": {"Vzz_1e21_V_per_m2": null}, "S1": {"Vzz_1e21_V_per_m2": 0.32, "asymmetry": 0.64, "isotope": "33S", "quadrupole_coupling_size_MHz": 0.536, "highest_NQR_line_MHz": 0.286}, "S2": {"Vzz_1e21_V_per_m2": -0.39, "asymmetry": 0.73, "isotope": "33S", "quadrupole_coupling_size_MHz": 0.65, "highest_NQR_line_MHz": 0.353}}}, "structure": {"cell": {"a": 6.558, "b": 3.884, "c": 6.727, "beta": 109.99}, "sites": [["Li", "1a", 0, 0, 0], ["Li", "1f", 0, 0.5, 0.5], ["Dy", "1e", 0.5, 0.5, 0], ["Er", "1g", 0.5, 0, 0.5], ["S", "2m", 0.2509, 0, 0.7482], ["S", "2n", 0.2519, 0.5, 0.2527]], "relaxed_in": "r²SCAN", "starting_structure": "a calculated one from the Alexandria database"}, "ground_state": {"method": "r²SCAN", "program": "our DFT code", "energy_above_hull_meV_per_atom": 0, "magnetic_order_without_4f_moments": "none"}, "notes_on_the_results": {"notes": ["In 10²¹ V/m², Vzz comes out as +2.23 (asymmetry 0.14) at Dy and +1.84 (asymmetry 0.10) at Er. That isn't given as a value, since the 4f electrons are frozen as a round shell, which leaves out their own gradient."]}, "run_times": {"this_property": ["Our DFT code, r²SCAN single point with electric field gradients (8 atoms, 240 k-points): 11 s on 4 vCPUs (Intel Xeon)."]}}